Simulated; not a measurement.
{"formula": "LaMoO4", "space_group": "C2/c", "property": "band gap", "method": {"name": "HSE06, without phonons or spin–orbit coupling", "program": "dft", "known_error": "In our one test on a magnet of a 4d or 5d metal HSE06's gap was about 2 eV wider than the measured one, and in 44 magnetic insulators of 3d metals it missed by 0.7 eV on average."}, "notes": ["Whether the gap is direct is judged in the zone of the magnetic cell, which is twice as large as the crystal's primitive cell and folds its bands.", "An atomic sphere holds only a third to three quarters of a 4d or 5d ion's spin.", "The remaining notes are on the crystal's structure and ground state.", "The gap in r²SCAN+U may be too narrow, but a U on Mo or W can also open a gap in a crystal that is really a metal.", "r²SCAN+U can choose the wrong magnetic order, or give one to a crystal that really has none.", "A U can give moments to a compound with one d electron that really has none, as it does the metal SrVO₃, and VO₂, whose ions really pair."], "caution": "Some of these results are doubtful; see the notes after them.", "structure": {"cell": {"a": 7.212, "b": 11.55, "c": 5.153, "beta": 129.7}, "sites": [["La", "4e", 0, 0.1333, 0.25], ["Mo", "4e", 0, 0.5966, 0.25], ["O", "8f", 0.1382, 0.2985, 0.6447], ["O", "8f", 0.2297, 0.4655, 0.187]], "relaxed_in": "r²SCAN+U (U = 2.7 eV on Mo)", "starting_structure": "a calculated one from the Alexandria database"}, "values": {"band_gap_eV": 1.44, "gap_type": "indirect, but nearly direct", "least_direct_gap_eV": 1.45, "sizes_of_the_largest_moments_within_atomic_spheres_μB": {"Mo": 0.47}}, "ground_state": {"method": "r²SCAN+U", "program": "dft", "energy_above_hull_meV_per_atom": 10, "band_gap_eV": 1.12, "magnetic_order": "antiferromagnetic"}, "notes_on_the_results": {"notes": ["HSE06 can hold up moments and open a false gap in a compound of a 4d or 5d metal that is really a metal, as many ruthenates and molybdates are.", "The remaining notes are on the crystal's structure and ground state.", "Learned potentials relaxed some other structures of this formula and put them higher, and DFT didn't calculate them, so one may still be lower.", "A U works against bonds between atoms of Mo or W, and favours moments in their place: in our tests with r²SCAN, it removed the pairs of MoO₂'s measured structure, and took the real La₂Mo₂O₇ from 9 to 67 meV per atom above the hull. Here such atoms have moments and lie near enough to bond, so those moments, the structure and any gap may be false, and the crystal may seem more stable than it is."]}, "run_times": {"this_property": ["HSE06 single point with band energies, 2 runs (24 atoms, 24 k-points, bands at 3 k-points, spin-polarised): 10 to 11 min each on 16 vCPUs (AMD EPYC).", "PBEsol+U single point, 2 runs (24 atoms, 8 k-points, spin-polarised): 9 to 10 s each on 4 vCPUs (AMD EPYC).", "PBEsol+U search for the lowest filling of the orbitals (24 atoms, 8 k-points, spin-polarised, light settings): 37 s on 4 vCPUs (AMD EPYC).", "Together these used 5.8 vCPU-hours."]}}